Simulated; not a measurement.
{"formula": "SrTiO3", "space_group": "Pm-3m", "property": "the elastic constants, and the bulk, shear and Young's moduli", "method": {"name": "small strains, starting from the crystal as relaxed in vdW-DF2", "program": "VASP 6.6.1", "run_in": "vdW-DF2", "as_run": ["VASP strained the relaxed crystal, in vdW-DF2."], "in_general": "The cell is strained slightly along each independent direction, its atoms are relaxed, and the elastic constants are read from the stresses, in the ground state's own method and magnetic order. The moduli are Hill's means for a dense polycrystal at 0 K. They say how a perfect crystal gives at first, and nothing of when it yields or breaks. Our DFT code, VASP or ABINIT gives the forces and stresses, and our own scripts fit the constants to them. Outside our DFT code they also relax the atoms, and they correct VASP's stress for its cutoff."}, "notes": ["VASP strained the relaxed crystal, in vdW-DF2."], "values": {"bulk_modulus_in_GPa": 160, "shear_modulus_in_GPa": 103, "Young's_modulus_in_GPa": 254}, "structure": {"cell": {"a": 3.992}, "sites": [["Sr", "1a", 0, 0, 0], ["Ti", "1b", 0.5, 0.5, 0.5], ["O", "3c", 0, 0.5, 0.5]], "relaxed_in": "vdW-DF2", "starting_structure": "a measured one from the Crystallography Open Database"}, "notes_on_the_results": {"notes": ["Elastic constants in GPa (atoms relaxed under strains of about 1%): C₁₁ = 289, C₁₂ = 95.5, C₄₄ = 107.", "A polycrystal, by Hill's mean: bulk modulus 160 GPa, shear modulus 103 GPa, Young's modulus 254 GPa, Poisson's ratio 0.24."]}, "run_times": {"this_calculation": ["The learned potential PET-OMat, finite-difference Hessian to precondition DFT's relaxation, 2 runs (5 atoms): 1 s each on 4 vCPUs (AMD EPYC).", "VASP, vdW-DF2 relaxation in a fixed cell for the elastic constants, 2 runs (5 atoms, 250 k-points, 1 step): 28 to 41 s each on 16 vCPUs (AMD EPYC).", "Together these used 19 vCPU-minutes."]}}